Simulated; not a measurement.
{"formula": "K3TaO4", "space_group": "Fmm2", "property": "effective masses", "method": {"name": "r²SCAN without spin–orbit coupling or phonons, as the bare bands' conductivity masses, averaged over each edge's carriers at 300 K", "program": "The DFT code and BoltzTraP2 26.3.1", "known_error": "We have no test on bands as narrow as its holes', whose masses depend strongly on the functional, and whose real carriers often hop as small polarons, while in our tests the electrons' masses of 12 semiconductors were 8% off HSE06's."}, "notes": ["A carrier's mass is the harmonic mean over directions.", "The distance to the next band is the least at one k-point, among the states within 0.1 eV of the edge.", "Coordinates of k are in the reciprocal axes of the conventional cell.", "The remaining notes are on the crystal's structure and ground state.", "In a wide-gap oxide of Ti, V, Nb, Ta, Mo or W, the gap in r²SCAN is typically 0 to 15% below the measured edge of absorption, by our tests."], "caution": "The crystal's structure or ground state is in some doubt; see the notes after the results.", "values": {"electron_mass_mₑ": 0.6, "electron_masses_by_direction_mₑ": {"along a": 0.57, "along c": 0.59, "along b": 0.64}, "electron_density_of_states_mass_mₑ": 0.6, "effective_density_of_conduction_states_at_300_K_per_cm3": 1.2e+19, "conduction_bottom_at": "Γ", "distance_to_the_next_conduction_band_eV": 1.82, "hole_mass_mₑ": 8.3, "hole_masses_by_direction_mₑ": {"along b": 5.8, "along a": 7.8, "along c": 16}, "hole_density_of_states_mass_mₑ": 9.1, "effective_density_of_valence_states_at_300_K_per_cm3": 6.9e+20, "valence_top_at": "zone-boundary point k = (1, 0, 0)", "distance_to_the_next_valence_band_eV": 0.02}, "structure": {"cell": {"a": 8.087, "b": 10.482, "c": 7.043}, "sites": [["K", "4a", 0, 0, 0], ["K", "8b", 0.25, 0.25, 0.1645], ["Ta", "4a", 0, 0, 0.499], ["O", "8c", 0, 0.1547, 0.3662], ["O", "8d", 0.1805, 0, 0.66]], "relaxed_in": "r²SCAN", "starting_structure": "a calculated one, made by putting other elements into a structure from the Materials Project or the Crystallography Open Database and relaxing it with the learned potential PET-OMat"}, "ground_state": {"method": "r²SCAN", "program": "dft", "energy_above_hull_meV_per_atom": 37, "magnetic_order": "none"}, "notes_on_the_results": {"notes": ["The remaining notes are on the crystal's structure and ground state.", "The crystal's relaxation moved far from the starting structure.", "The crystal lies 37 meV per atom above another structure of this formula, one built by analogy with a form of K₃BiO₄, in space group P-1."]}, "run_times": {"this_property": ["r²SCAN single point with band energies, 3 runs (8 atoms, 75 k-points): from 12 s (bands at 68 k-points) to 15 s (bands at 156 k-points) on 4 vCPUs, summing to 41 s.", "r²SCAN single point with band energies, 2 runs (8 atoms, 75 k-points, bands at 320 k-points): 7 to 9 s each on 16 vCPUs (AMD EPYC).", "BoltzTraP2, band interpolation and Boltzmann transport (8 atoms, 7 bands, 263 irreducible k-points): 10 s on 4 vCPUs (AMD EPYC).", "Together these used 7.7 vCPU-minutes."]}}